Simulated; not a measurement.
{"formula": "Hf2Ni2Ir4B", "space_group": "I4/mmm", "property": "Mössbauer parameters", "of": {"nucleus": "193Ir"}, "method": {"name": "r²SCAN", "program": "dft", "known_error": "These runs use the DFT code's usual PAW data, as the ground state did."}, "notes": ["The hyperfine field rests on the calculated magnetic order, leaves out its orbital and dipolar parts, which can be as large, and isn't given as a value. It has hardly been tested at this nucleus, and may be several times off.", "Spin–orbit coupling is left out, which can move the gradients at and beside Hf and Ir. In our tests it moved some heavy elements' by next to nothing, and Bi's in Bi₂Se₃ by over half.", "The gradients are those of the magnetic state, whose order, uneven filling of the orbitals or slight distortion can give a site a gradient or an asymmetry that the structure's symmetry forbids."], "caution": "The crystal's structure or ground state is in some doubt; see the notes after the results.", "values": {"sites": {"Ir": {"isomer_shift_mm_per_s": 0.45, "quadrupole_splitting_mm_per_s": 2.32, "Vzz_1e21_V_per_m2": 14.3, "asymmetry": 0.58, "Vzz_axis": "along c", "contact_hyperfine_field_T": null}}}, "structure": {"cell": {"a": 5.673, "c": 7.694}, "sites": [["Hf", "4d", 0, 0.5, 0.25], ["Ni", "4e", 0, 0, 0.2596], ["Ir", "8h", 0.2572, 0.2572, 0], ["B", "2a", 0, 0, 0]], "relaxed_in": "r²SCAN", "starting_structure": "a guess, made by putting other elements into another crystal's structure, and relaxing or resizing it with learned potentials"}, "ground_state": {"method": "r²SCAN", "program": "dft", "energy_above_hull_meV_per_atom": 0, "magnetic_order": "antiferromagnetic", "kind_of_order_is_decided_in_this_method": false}, "notes_on_the_results": {"notes": ["The parameters are for atoms at rest. Velocities are for the γ ray of 73 keV. The splitting has the sign of eQVzz, for the ground level's tabulated quadrupole moment Q of +751 mb (Stone, IAEA, INDC(NDS)-0833, 2021).", "At Ir the calculation gives a contact hyperfine field of zero.", "By Löwdin's projections in the DFT code, Ir's d orbitals hold 8.02 electrons, and dxy + dx²−y² − (dxz + dyz)/2 − dz² is −0.17, with z along the axis of Vzz. These counts move charge from anions to cations, so they compare only between sites with like neighbours, and to about 0.03 electron. A positive imbalance makes Vzz more positive, but uneven p orbitals, which aren't counted, often outweigh it.", "The isomer shift is against Ir metal, from the density at the nucleus by a straight line that is fitted to the measured shifts of 7 sites. So few sites make the known error itself unsure, and five of them are complex ions, which we calculated in salts of our own choice.", "The remaining notes are on the crystal's structure and ground state.", "The magnetic order is undecided, since the lowest states are too close to rank with confidence. DFT often gives a metal weak moments that the real one lacks, so this one's may not be real."]}, "run_times": {"this_property": ["r²SCAN single point with electric field gradients (9 atoms, 15×15×15 k-mesh, spin-polarised): 2.6 min on 16 vCPUs (Intel Xeon).", "r²SCAN single point with electric field gradients on a coarser k-mesh as a check (9 atoms, 1,536 k-points, spin-polarised): 2.3 min on 4 vCPUs (Intel Xeon).", "r²SCAN single point (9 atoms, 9×9×9 k-mesh, spin-polarised): 2.5 min on 4 vCPUs (AMD EPYC).", "Together these used 61 vCPU-minutes."]}}